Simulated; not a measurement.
{"formula": "CaAl2O(BO3)2", "space_group": "R-3c", "property": "infrared spectrum", "method": {"name": "r²SCAN, from the harmonic vibrations at Γ and the Born charges", "program": "dft", "known_error": "In our tests of r²SCAN on 200 measured infrared and Raman lines of 41 crystals, half of the frequencies were within 1.6% and nine in ten within 7%, soft ones worst, but no intensity was compared with a measurement."}, "notes": ["By symmetry, the optical modes are 5A1g + 11Eg, seen in Raman spectra alone; 6A2u + 12Eu, seen in infrared spectra alone; and 6A1u + 6A2g, seen in neither.", "The lines are at their harmonic, transverse frequencies. Stability away from Γ wasn't calculated. Intensities are areas, averaged over directions and for a mole of the formula as it's written. A relative one has the largest as 100, and is null where symmetry forbids the line. Brackets give the direction of the field that is absorbed. Only the main shares of the kinetic energy are given. A line with no motion named may still stretch bonds.", "The remaining notes are on the crystal's structure and ground state.", "The gap in r²SCAN is typically 20 to 30% too narrow, by our tests."], "structure": {"cell": {"a": 4.821, "c": 46.675}, "sites": [["Ca", "6b", 0, 0, 0], ["Al", "12c", 0, 0, 0.2141], ["B", "12c", 0, 0, 0.1343], ["O", "6a", 0, 0, 0.25], ["O", "36f", 0.0316, 0.4032, 0.0314]], "relaxed_in": "r²SCAN", "starting_structure": "a calculated one from the Materials Project"}, "values": {"infrared_active_lines": 18, "strongest_line_cm-1": 1273, "its_intensity_km_per_mol": 4789, "total_intensity_km_per_mol": 9163, "highest_polar_longitudinal_frequency_cm-1": 1407, "lines": [{"frequency_cm-1": 33, "symmetry": "Eu (⊥ c)", "relative_intensity": 0, "raman_active": false, "kinetic_energy": "O 54%, Al 18%, Ca 18%", "motion": "shifts BO₃ groups"}, {"frequency_cm-1": 85, "symmetry": "Eu (⊥ c)", "relative_intensity": 0, "raman_active": false, "kinetic_energy": "O 88%"}, {"frequency_cm-1": 88, "symmetry": "Eg", "relative_intensity": null, "raman_active": true, "kinetic_energy": "O 65%, Al 27%"}, {"frequency_cm-1": 109, "symmetry": "Eg", "relative_intensity": null, "raman_active": true, "kinetic_energy": "O 64%, Al 24%", "motion": "shifts BO₃ groups"}, {"frequency_cm-1": 155, "symmetry": "Eg", "relative_intensity": null, "raman_active": true, "kinetic_energy": "O 94%"}, {"frequency_cm-1": 158, "symmetry": "A2g", "relative_intensity": null, "raman_active": false, "kinetic_energy": "O 56%, Al 33%", "motion": "shifts BO₃ groups"}, {"frequency_cm-1": 170, "symmetry": "Eu (⊥ c)", "relative_intensity": 3, "raman_active": false, "kinetic_energy": "O 48%, Ca 46%"}, {"frequency_cm-1": 174, "symmetry": "A1u", "relative_intensity": null, "raman_active": false, "kinetic_energy": "O 51%, Ca 35%", "motion": "shifts BO₃ groups"}, {"frequency_cm-1": 214, "symmetry": "Eu (⊥ c)", "relative_intensity": 3, "raman_active": false, "kinetic_energy": "Ca 59%, O 37%"}, {"frequency_cm-1": 245, "symmetry": "A2u (∥ c)", "relative_intensity": 4, "raman_active": false, "kinetic_energy": "O 56%, Ca 39%"}, {"frequency_cm-1": 246, "symmetry": "A1g", "relative_intensity": null, "raman_active": true, "kinetic_energy": "O 82%, B 16%", "motion": "shifts BO₃ groups"}, {"frequency_cm-1": 276, "symmetry": "Eu (⊥ c)", "relative_intensity": 2, "raman_active": false, "kinetic_energy": "O 49%, Ca 35%"}, {"frequency_cm-1": 278, "symmetry": "A1u", "relative_intensity": null, "raman_active": false, "kinetic_energy": "O 56%, Ca 41%"}, {"frequency_cm-1": 279, "symmetry": "Eg", "relative_intensity": null, "raman_active": true, "kinetic_energy": "O 84%, Al 16%", "motion": "turns BO₃ groups"}, {"frequency_cm-1": 305, "symmetry": "A2g", "relative_intensity": null, "raman_active": false, "kinetic_energy": "O 79%, Al 18%", "motion": "turns BO₃ groups"}, {"frequency_cm-1": 306, "symmetry": "Eu (⊥ c)", "relative_intensity": 2, "raman_active": false, "kinetic_energy": "O 75%"}, {"frequency_cm-1": 314, "symmetry": "A2u (∥ c)", "relative_intensity": 0, "raman_active": false, "kinetic_energy": "Ca 40%, O 32%, Al 28%"}, {"frequency_cm-1": 314, "symmetry": "Eg", "relative_intensity": null, "raman_active": true, "kinetic_energy": "O 89%", "motion": "turns BO₃ groups"}, {"frequency_cm-1": 403, "symmetry": "A1g", "relative_intensity": null, "raman_active": true, "kinetic_energy": "O 83%", "motion": "turns BO₃ groups"}, {"frequency_cm-1": 417, "symmetry": "A1u", "relative_intensity": null, "raman_active": false, "kinetic_energy": "O 57%, Ca 22%"}, {"frequency_cm-1": 472, "symmetry": "A2u (∥ c)", "relative_intensity": 5, "raman_active": false, "kinetic_energy": "O 59%, Al 24%"}, {"frequency_cm-1": 494, "symmetry": "A2g", "relative_intensity": null, "raman_active": false, "kinetic_energy": "O 55%, B 24%, Al 21%"}, {"frequency_cm-1": 508, "symmetry": "Eu (⊥ c)", "relative_intensity": 5, "raman_active": false, "kinetic_energy": "O 48%, Al 46%"}, {"frequency_cm-1": 509, "symmetry": "Eu (⊥ c)", "relative_intensity": 24, "raman_active": false, "kinetic_energy": "O 49%, Al 46%"}, {"frequency_cm-1": 514, "symmetry": "Eg", "relative_intensity": null, "raman_active": true, "kinetic_energy": "O 52%, Al 43%"}, {"frequency_cm-1": 515, "symmetry": "Eg", "relative_intensity": null, "raman_active": true, "kinetic_energy": "O 52%, Al 43%"}, {"frequency_cm-1": 649, "symmetry": "A1g", "relative_intensity": null, "raman_active": true, "kinetic_energy": "Al 63%, B 32%"}, {"frequency_cm-1": 660, "symmetry": "A1u", "relative_intensity": null, "raman_active": false, "kinetic_energy": "Al 67%, B 29%"}, {"frequency_cm-1": 732, "symmetry": "A2u (∥ c)", "relative_intensity": 9, "raman_active": false, "kinetic_energy": "B 73%, O 26%", "motion": "bends BO₃ groups"}, {"frequency_cm-1": 732, "symmetry": "Eu (⊥ c)", "relative_intensity": 1, "raman_active": false, "kinetic_energy": "O 74%, Al 16%", "motion": "bends BO₃ groups"}, {"frequency_cm-1": 733, "symmetry": "Eu (⊥ c)", "relative_intensity": 11, "raman_active": false, "kinetic_energy": "O 74%, Al 16%", "motion": "bends BO₃ groups"}, {"frequency_cm-1": 735, "symmetry": "Eg", "relative_intensity": null, "raman_active": true, "kinetic_energy": "O 74%, Al 17%", "motion": "bends BO₃ groups"}, {"frequency_cm-1": 736, "symmetry": "Eg", "relative_intensity": null, "raman_active": true, "kinetic_energy": "O 74%, Al 17%", "motion": "bends BO₃ groups"}, {"frequency_cm-1": 760, "symmetry": "A2g", "relative_intensity": null, "raman_active": false, "kinetic_energy": "B 62%, O 37%", "motion": "bends BO₃ groups"}, {"frequency_cm-1": 786, "symmetry": "A1g", "relative_intensity": null, "raman_active": true, "kinetic_energy": "B 43%, O 35%, Al 22%", "motion": "bends BO₃ groups"}, {"frequency_cm-1": 792, "symmetry": "A1u", "relative_intensity": null, "raman_active": false, "kinetic_energy": "B 45%, O 36%, Al 18%", "motion": "bends BO₃ groups"}, {"frequency_cm-1": 1015, "symmetry": "A2g", "relative_intensity": null, "raman_active": false, "kinetic_energy": "O 100%", "motion": "stretches B–O symmetrically"}, {"frequency_cm-1": 1017, "symmetry": "A2u (∥ c)", "relative_intensity": 0, "raman_active": false, "kinetic_energy": "O 100%", "motion": "stretches B–O symmetrically"}, {"frequency_cm-1": 1024, "symmetry": "A1g", "relative_intensity": null, "raman_active": true, "kinetic_energy": "O 96%", "motion": "stretches B–O symmetrically"}, {"frequency_cm-1": 1026, "symmetry": "A1u", "relative_intensity": null, "raman_active": false, "kinetic_energy": "O 96%", "motion": "stretches B–O symmetrically"}, {"frequency_cm-1": 1105, "symmetry": "A2u (∥ c)", "relative_intensity": 17, "raman_active": false, "kinetic_energy": "O 77%, Al 23%", "motion": "stretches Al–O"}, {"frequency_cm-1": 1165, "symmetry": "A2g", "relative_intensity": null, "raman_active": false, "kinetic_energy": "O 73%, Al 27%", "motion": "stretches Al–O"}, {"frequency_cm-1": 1273, "symmetry": "Eu (⊥ c)", "relative_intensity": 100, "raman_active": false, "kinetic_energy": "B 73%, O 27%", "motion": "stretches B–O antisymmetrically"}, {"frequency_cm-1": 1273, "symmetry": "Eu (⊥ c)", "relative_intensity": 4, "raman_active": false, "kinetic_energy": "B 73%, O 27%", "motion": "stretches B–O antisymmetrically"}, {"frequency_cm-1": 1283, "symmetry": "Eg", "relative_intensity": null, "raman_active": true, "kinetic_energy": "B 73%, O 27%", "motion": "stretches B–O antisymmetrically"}, {"frequency_cm-1": 1284, "symmetry": "Eg", "relative_intensity": null, "raman_active": true, "kinetic_energy": "B 73%, O 27%", "motion": "stretches B–O antisymmetrically"}]}, "ground_state": {"method": "r²SCAN", "program": "dft", "energy_above_hull_meV_per_atom": 20, "magnetic_order": "none"}, "notes_on_the_results": {"notes": ["The Born charges, as means over directions and each element's atoms, are 2.33 for Ca, 2.71 for Al, 2.08 for B and −1.70 for O."]}, "run_times": {"this_property": ["r²SCAN DFPT Γ-point phonons, permittivity and Born charges with their ground state (24 atoms, 49 k-points, 49-point k-mesh for the density and further k-points of its own for the field's response): 34 s on 16 vCPUs (AMD EPYC)."]}}